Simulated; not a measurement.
{"formula": "SrLa2Se4", "space_group": "I-42d", "property": "relaxed structure and formation energy", "method": {"name": "r²SCAN+rVV10", "program": "dft", "known_error": "On compounds with a large volume per atom in our tests, it missed measured formation enthalpies by 0.06 eV per atom and volumes by 1.7% on average. Its competing phases and elements may have used any of our builds. Put on one zero, their energies agreed within 0.13 meV per atom in nine of ten, but about one magnetic run in fifty ended in another state."}, "notes": ["A learned potential took the relaxation's first steps, and DFT finished it. No distortion of lower symmetry was looked for, except any that an order of spins or orbitals brings, so the crystal may be unstable against one.", "The hull is built from a list of measured and predicted phases of these elements, in the same method. Most of those were relaxed by a learned potential and then loosely by DFT, which in a few left the potential's cell as it was.", "The formation energy is relative to fcc Sr (ferromagnetic in r²SCAN+rVV10, unlike the real metal; the moments lower that metal by about 8 meV per Sr atom), double hcp La and trigonal Se.", "The relaxed crystal is itself among the listed phases, one from the Materials Project.", "The gap in r²SCAN+rVV10 is typically 20 to 30% too narrow, by our tests."], "caution": "Some of these results are doubtful; see the notes after them.", "structure": {"cell": {"a": 9.128, "c": 9.099}, "sites": [["Sr", "4a", 0, 0, 0], ["La", "8d", 0.3712, 0.25, 0.125], ["Se", "16e", 0.0751, 0.1743, 0.3056]], "relaxed_in": "r²SCAN+rVV10", "before_relaxation": {"source": "a calculated one from the Materials Project", "space_group": "I-42d", "cell": {"a": 9.186, "c": 9.127}, "sites": [["Sr", "4a", 0, 0, 0], ["La", "8d", 0.3714, 0.25, 0.125], ["Se", "16e", 0.0747, 0.1745, 0.3069]]}}, "values": {"formation_energy_eV_per_atom": -2.382, "energy_above_hull_meV_per_atom": 0, "cohesive_energy_eV_per_atom": 5.41, "band_gap_eV": 2.25, "gap_is_direct": true, "least_direct_gap_eV": 2.25, "density_g_per_cm3": 5.97, "volume_Å3_per_atom": 27.08, "magnetic_order": "none", "dimensions_of_bonding": 3, "is_polar": false, "nearest_neighbours_Å": {"La–Se": 3.03, "Sr–Se": 3.09}, "neighbours": {"Sr": "8 Se (4 at 3.09 and 4 at 3.28 Å)", "La": "8 Se at 3.03 to 3.26 Å", "Se": "4 La at 3.03 to 3.26 Å and 2 Sr at 3.09 and 3.28 Å"}, "lowest_mixture_of_other_formulas": [{"formula": "La2Se3", "space_group": "Pnma", "share_of_atoms": 0.714, "formation_energy_eV_per_atom": -2.356, "structure_is_by_analogy": true}, {"formula": "SrSe", "space_group": "Fm-3m", "share_of_atoms": 0.286, "formation_energy_eV_per_atom": -2.388, "structure_is_from": "the Materials Project"}], "energy_above_that_mixture_meV_per_atom": -17}, "notes_on_the_results": {"notes": ["Through its 8 Se, Sr shares faces with 8 La, edges with 4 Sr, and corners with 8 La. Through its 8 Se, La shares faces with 4 Sr and 4 La, edges with 4 La, and corners with 4 Sr and 4 La.", "Learned potentials relaxed some other structures of this formula and put them higher, and DFT didn't calculate them, so one may still be lower. The nearest is in space group Pnma, and is estimated to lie about 50 meV per atom higher.", "No moments survive from a start with parallel spins.", "The band gap is direct, at Γ."]}, "run_times": {"relaxation_and_ground_state": ["The learned potential PET-MAD, first guess at the structure, which DFT may not use (14 atoms): 9 s on 4 vCPUs (AMD EPYC).", "r²SCAN+rVV10 single point, 2 runs (14 atoms): 37 s (3×3×3 k-mesh, spin-polarised) and 37 s (5×5×5 k-mesh) on 4 vCPUs (Intel Xeon).", "r²SCAN+rVV10 relaxation (14 atoms, 3×3×3 k-mesh, 5 steps): 20 s on 4 vCPUs (Intel Xeon).", "r²SCAN+rVV10 single point with band energies (14 atoms, 3×3×3 k-mesh, bands at 37 k-points): 12 s on 16 vCPUs (Intel Xeon).", "r²SCAN+rVV10 single point with band energies (14 atoms, 3×3×3 k-mesh, bands at 6 k-points): 21 s on 4 vCPUs (Intel Xeon).", "Together these used 11 vCPU-minutes."]}}